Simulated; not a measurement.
{"formula": "NbNi6Ga", "space_group": "P4/mmm", "property": "electric field gradients and quadrupole couplings", "method": {"name": "r²SCAN", "program": "our DFT code", "known_error": "In our tests on 74 crystals, 83 quadrupole couplings of various elements lay typically 10% from the measured ones, and within 25% four times in five, though small ones can be far off."}, "notes": ["The gradients are for atoms at rest. Vzz is the tensor's principal value of largest size. A coupling is the size of eQVzz/h, for the isotope's tabulated quadrupole moment Q (Stone, IAEA, INDC(NDS)-0833, 2021). A site's number counts its element's sites in the structure's order."], "caution": "Some of these results are doubtful; see the notes after them.", "values": {"sites": {"Nb": {"Vzz_1e21_V_per_m2": 2.3, "asymmetry": 0.0, "isotope": "93Nb", "quadrupole_coupling_size_MHz": 17.8, "highest_NQR_line_MHz": 2.96}, "Ni1": {"Vzz_1e21_V_per_m2": -3.92, "asymmetry": 0.0, "isotope": "61Ni", "quadrupole_coupling_size_MHz": 15.3, "highest_NQR_line_MHz": 7.67}, "Ni2": {"Vzz_1e21_V_per_m2": -3.49, "asymmetry": 0.0, "isotope": "61Ni", "quadrupole_coupling_size_MHz": 13.7, "highest_NQR_line_MHz": 6.84}, "Ni3": {"Vzz_1e21_V_per_m2": -3.66, "asymmetry": 0.26, "isotope": "61Ni", "quadrupole_coupling_size_MHz": 14.3, "highest_NQR_line_MHz": 7.25}, "Ga": {"Vzz_1e21_V_per_m2": 0.19, "asymmetry": 0.0, "Vzz_axis": "along c", "isotope": "69Ga", "quadrupole_coupling_size_MHz": 0.78, "highest_NQR_line_MHz": 0.39}}}, "structure": {"cell": {"a": 3.602, "c": 7.105}, "sites": [["Nb", "1a", 0, 0, 0], ["Ni", "1c", 0.5, 0.5, 0], ["Ni", "1d", 0.5, 0.5, 0.5], ["Ni", "4i", 0, 0.5, 0.2538], ["Ga", "1b", 0, 0, 0.5]], "relaxed_in": "r²SCAN", "starting_structure": "a calculated one from the Alexandria database"}, "ground_state": {"method": "r²SCAN", "program": "our DFT code", "energy_above_hull_meV_per_atom": 0, "magnetic_order": "none"}, "notes_on_the_results": {"notes": ["At Ga, a coarser mesh of k-points changes the gradient by 9%.", "By Löwdin's projections, Ga's p orbital along the axis of Vzz holds 0.92 electrons, and the two across it 0.89 each on average. These counts move charge from anions to cations, so they compare only between sites with like neighbours, and to about 0.03 electron. In our tests an imbalance of under 0.2 electron followed the gradient poorly.", "The gradient at Ni1, Ni2 and Ni3 is less sure than the known error says. In our repeats of gradients over 0.3 × 10²¹ V/m² that passed our other checks, our DFT code's and VASP's sizes differed by over a quarter at 17 of 48 sites of Ni and 12 of 44 of Ir, against 4% of all others.", "At Nb, Ni1, Ni2 and Ni3, a coarser mesh of k-points may change the gradient by up to a quarter, or by 0.04 × 10²¹ V/m² where it is small."]}, "run_times": {"this_property": ["Our DFT code, r²SCAN single point with electric field gradients (8 atoms, 4,096 k-points): 21 s on 16 vCPUs (AMD EPYC).", "Our DFT code, r²SCAN single point with electric field gradients (8 atoms, 1,944 k-points): 47 s on 4 vCPUs (AMD EPYC).", "Our DFT code, r²SCAN single point (8 atoms, 968 k-points): 19 s on 4 vCPUs (AMD EPYC).", "Together these used 10 vCPU-minutes."]}}